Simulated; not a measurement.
{"formula": "Pd6Cu5P", "space_group": "Immm", "property": "Bader charges", "method": {"name": "r²SCAN, with Bader's analysis of the density", "program": "our DFT code", "known_error": "In our tests on over 100 crystals, our DFT code's and VASP's mean charges of an element differed by 0.01 e in the median, and by about 0.3 e at most, in perchlorates, where our DFT code's match a calculation with all the electrons."}, "notes": ["Sites are numbered by element in the order of the structure's list, and are given only where an element's atoms differ by 0.05 e or more.", "A Bader charge is not an oxidation state: in a salt it's usually smaller, and in an alloy it also counts how the atoms share the space.", "Our own script averages the atoms' charges, and gives any maximum of the density on a bond between two like atoms of a non-metal or metalloid to those atoms.", "Electrons between the atoms, as in an electride, count as an atom's unless the density has a maximum there."], "values": {"mean_charges_e": {"Pd": -0.2, "Cu": 0.23, "P": 0.08}, "charges_of_unlike_sites_e": {"Pd1": -0.15, "Pd2": -0.23}, "mean_basin_volumes_Å3": {"Pd": 15.2, "Cu": 11.2, "P": 12.1}}, "structure": {"cell": {"a": 4.076, "b": 6.52, "c": 11.973}, "sites": [["Pd", "4g", 0, 0.2816, 0], ["Pd", "8l", 0, 0.2289, 0.341], ["Cu", "2b", 0, 0.5, 0.5], ["Cu", "4i", 0, 0, 0.1576], ["Cu", "4j", 0.5, 0, 0.3082], ["P", "2c", 0.5, 0.5, 0]], "relaxed_in": "r²SCAN", "starting_structure": "a calculated one from the Alexandria database"}, "ground_state": {"method": "r²SCAN", "program": "our DFT code", "energy_above_hull_meV_per_atom": 13, "magnetic_order": "none"}, "run_times": {"this_property": ["Our DFT code, r²SCAN single point with Bader charges (12 atoms, 540 k-points): 59 s on 4 vCPUs (AMD EPYC)."]}}